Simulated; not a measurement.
{"formula": "ErPdSb", "space_group": "F-43m", "property": "the elastic constants, and the bulk, shear and Young's moduli", "method": {"name": "small strains, starting from the crystal as relaxed in vdW-DF3-opt2", "program": "VASP 6.6.1", "run_in": "vdW-DF3-opt2", "as_run": ["VASP strained the relaxed crystal, in vdW-DF3-opt2."], "in_general": "The cell is strained slightly along each independent direction, its atoms are relaxed, and the elastic constants are read from the stresses, in the ground state's own method and magnetic order. The moduli are Hill's means for a dense polycrystal at 0 K. They say how a perfect crystal gives at first, and nothing of when it yields or breaks. Our DFT code, VASP or ABINIT gives the forces and stresses, and our own scripts fit the constants to them. Outside our DFT code they also relax the atoms, and they correct VASP's stress for its cutoff.", "caveats": ["Our PAW files hold the 4f electrons of Er in the core, as those of a trivalent ion, so its 4f moments and levels are left out unless a method treats that shell by name."]}, "notes": ["VASP strained the relaxed crystal, in vdW-DF3-opt2."], "structure": {"cell": {"a": 6.507}, "sites": [["Er", "4a", 0, 0, 0], ["Pd", "4c", 0.25, 0.25, 0.25], ["Sb", "4b", 0.5, 0.5, 0.5]], "relaxed_in": "vdW-DF3-opt2", "starting_structure": "a calculated one from the Materials Project"}, "values": {"bulk_modulus_in_GPa": 99, "shear_modulus_in_GPa": 47, "Young's_modulus_in_GPa": 121}, "notes_on_the_results": {"notes": ["Elastic constants in GPa (atoms relaxed under strains of about 1%): C₁₁ = 154, C₁₂ = 70.8, C₄₄ = 50.6.", "A polycrystal, by Hill's mean: bulk modulus 98.5 GPa, shear modulus 46.8 GPa, Young's modulus 121 GPa, Poisson's ratio 0.29."]}, "run_times": {"this_calculation": ["The learned potential PET-OMat, finite-difference Hessian to precondition DFT's relaxation, 2 runs (3 atoms): 17 s each on 4 vCPUs (AMD EPYC).", "VASP, vdW-DF3-opt2 relaxation in a fixed cell for the elastic constants, 2 runs (3 atoms, 16×16×16 k-mesh, 2 steps): 4.6 min each on 16 vCPUs (Intel Xeon).", "Together these used 2.5 vCPU-hours."]}}